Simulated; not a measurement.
{"material": "amorphous SiO₂/largely crystalline HfO₂ with an oxide layer of Pr, at 3.6×10¹⁴ cations/cm²", "family": "thinner and thicker dipole layers between amorphous silica and largely crystalline hafnia", "design": {"dopant": "Pr", "codopant": null, "share": 50, "cations": 4}, "added_cations_1e14_per_cm2": {"Pr": 3.63}, "method": "Learned potentials made this structure. NEP89 quenched the two films, and PET-MAD relaxed them, and then, with every mass set to 25 u, melted the middle of the stack at 5000 K, held it at 3200 K for 4.5 ps, cooled it to 1400 K in 9 ps and then to 100 K, and relaxed it. r²SCAN in our DFT code at 500 eV (PAW, Γ point, dipole correction) then relaxed it for up to 12 steps, towards 0.12 eV/Å. Atoms tagged 0 stayed where the potentials put them, and those tagged 2 moved as one body. The undoped stacks' and crystalline oxides' values were calculated beforehand in our DFT code, with the same PAW files. A threshold shift is the vacuum step of a blank, which is the same stack with a layer of HfO₂, less this stack's. The learned potential is poor for open 4f shells, so it melted La in place of Pr, and only the DFT relaxation tells the two apart. There Pr is trivalent, with its 4f electrons held in the core, so their levels are left out of the gap. The blank's layer has as many cations as this one. What HSE06 adds to the blank is taken from a blank with eight. No cell was tested for whether bonds still join the silica to the hafnia.", "check_against_measurements": "At this dose the method failed its check. With La, Al and Y, mean shifts from the blank were 0.165 V off, where predicting no shift gives 0.166, though the three came out in the measured order. From the stack with no layer, which wasn't the check's zero, they were 0.05 V off. The measured values were interpolated or scaled from other doses, and the other elements and quantities are unchecked at this one. No measured shift was compared for Pr.", "limits": "There is no silicon channel, gate metal or fixed charge, and the layer was put at the interface by hand. The potentials have no explicit long-range electrostatics. PET-MAD's energies favour large dipoles more than r²SCAN's do, so it probably exaggerates differences between layers. The slab's free faces can set its gap. The melt's height is fixed by an assumed volume for each oxide, which the added thickness mostly repeats.", "note": "This is one small glass. Its step scatters from glass to glass by 0.6 to 1.2 V, depending on the layer, so only the mean of many is a prediction. A state's shares are as our DFT code divides it among the atoms, and another division would give other shares.", "caution": "Some of these results are doubtful; see the notes after them.", "zero_of_the_shifts": "The blank only adds HfO₂ to HfO₂, which should shift nothing, yet its vacuum step lies 0.21 ± 0.05 V from that of the stack with no layer, for an unknown cause. So the zero of these shifts is unsure by about that much, and those from the blank were mostly more negative than the measured ones.", "threshold_shift_of_all_cells_V": {"mean": -0.309, "standard_error": 0.072, "cells": 127, "mean_from_the_stack_with_no_layer": -0.095}, "r2SCAN": {"vacuum_step_hafnia_less_silica_eV": -1.898, "slab_gap_eV": 3.913, "highest_filled_state_shares": {"O": 0.94, "Si": 0.0, "Hf": 0.05, "Pr": 0.01}, "lowest_empty_state_shares": {"O": 0.43, "Si": 0.01, "Hf": 0.54, "Pr": 0.02}, "threshold_shift_V": 0.111, "largest_force_left_eV_per_angstrom": 0.064, "dopants": {"Pr": {"effective_coordination_number": 4.86, "oxygen_bond_angstrom": 2.398, "share_of_its_oxygens_on_Si": 0.47, "share_of_its_oxygens_on_Hf": 0.58}}, "Si_O_Si_bridges": 41, "oxygens_on_one_Si": 14, "O_O_bonds": 0}, "structure_from_the_learned_potentials": {"cell_angstrom": [10.5, 10.5, 28.0], "elements": "O O O O O Si Si O Si Si Si Si O O O O O O Si O O O Si O Si Si O Si Si O O O O O O Si O O O O Si O O O O Si Si Si O O O Si Si Si O O O O O O O Si O O O Si O O Si Si O O Hf O O O Hf Hf O O O O Hf O O Hf O O Hf O Hf O O O Hf O O O O O Hf Hf O O O O O O O Hf O O O O O O O Hf Hf Hf Hf O O O O O Hf O O Hf Hf O O Hf Hf O O Hf Hf O Hf Hf O O Pr O O Pr O O Pr O O Pr", "tags": "0001110111010010110000111011001110100011000101001010110000100111100011111221121121211121112222111222211222222112111211222111222222121121121112211111111111", "positions_angstrom": [[0.65, 7.372, 8.638], [7.923, 1.244, 8.867], [8.606, 9.774, 5.854], [10.241, 8.032, 14.995], [3.008, 0.368, 11.058], [7.619, 7.191, 9.96], [7.054, 9.508, 6.296], [6.533, 8.3, 10.457], [8.041, 2.833, 9.234], [6.285, 8.669, 12.032], [3.577, 5.791, 7.229], [4.942, 0.322, 15.767], [9.646, 9.429, 8.161], [1.666, 3.479, 5.302], [9.066, 7.842, 10.131], [0.365, 2.667, 7.4], [8.707, 1.714, 12.673], [4.964, 9.726, 12.078], [6.63, 6.561, 7.032], [2.725, 1.775, 6.923], [2.504, 6.864, 6.63], [7.392, 6.573, 8.476], [9.766, 2.289, 11.647], [0.356, 1.068, 11.303], [1.735, 3.563, 11.821], [6.426, 0.661, 8.604], [5.444, 0.454, 9.848], [6.91, 5.888, 12.52], [10.016, 9.482, 6.593], [9.395, 3.806, 5.529], [9.289, 2.924, 10.22], [7.531, 5.965, 11.027], [7.518, 9.358, 12.743], [0.58, 0.2, 6.41], [2.09, 2.705, 10.458], [1.262, 1.297, 7.413], [8.175, 3.65, 7.842], [7.003, 2.709, 5.603], [6.725, 3.25, 10.101], [2.192, 5.076, 11.415], [0.353, 3.848, 6.253], [1.536, 0.612, 8.842], [5.041, 6.431, 7.32], [7.334, 8.375, 15.399], [3.737, 4.37, 6.483], [4.648, 0.616, 11.22], [5.783, 1.675, 5.912], [3.136, 2.977, 5.918], [0.041, 2.163, 15.222], [4.432, 2.27, 5.185], [4.903, 9.381, 16.692], [7.929, 3.869, 6.256], [3.303, 5.548, 10.249], [1.682, 1.129, 10.371], [6.676, 9.743, 7.869], [6.801, 7.912, 6.127], [5.627, 1.62, 7.546], [6.175, 0.134, 5.47], [5.877, 7.191, 12.718], [0.434, 5.36, 6.87], [0.163, 8.031, 6.177], [10.32, 8.535, 9.394], [0.821, 9.07, 10.534], [2.424, 2.867, 13.121], [4.757, 1.35, 17.115], [0.928, 6.899, 7.083], [2.892, 5.455, 8.66], [7.207, 5.324, 6.145], [5.597, 3.558, 11.213], [1.222, 8.736, 15.05], [3.583, 7.065, 10.667], [2.734, 3.222, 15.701], [1.642, 5.431, 18.699], [1.541, 0.262, 20.802], [10.285, 8.367, 22.812], [4.774, 4.065, 16.965], [6.639, 7.877, 17.228], [3.288, 1.678, 21.286], [8.73, 0.979, 17.043], [1.05, 10.199, 14.307], [6.79, 0.308, 22.757], [6.396, 0.749, 15.251], [10.286, 6.927, 21.289], [4.892, 6.744, 16.968], [2.285, 6.148, 16.841], [8.409, 5.622, 18.471], [5.037, 8.041, 20.999], [8.641, 7.477, 17.478], [1.497, 10.431, 18.682], [5.001, 2.11, 11.757], [5.038, 9.515, 22.387], [8.549, 5.513, 20.803], [3.288, 0.309, 22.758], [8.534, 8.039, 21.001], [3.158, 2.778, 17.672], [3.322, 1.402, 19.206], [10.315, 1.4, 19.116], [6.784, 8.367, 22.815], [5.037, 2.793, 20.995], [6.789, 5.558, 22.758], [5.038, 4.264, 22.386], [8.596, 6.918, 15.338], [9.066, 3.879, 17.528], [10.29, 5.558, 22.762], [3.288, 5.56, 22.76], [3.288, 8.369, 22.813], [8.549, 0.261, 20.803], [1.54, 5.512, 20.803], [10.29, 0.307, 22.76], [1.908, 1.63, 14.673], [7.384, 5.703, 16.534], [8.538, 2.79, 21.0], [6.82, 9.441, 18.52], [3.302, 9.397, 18.8], [8.007, 5.961, 13.685], [1.537, 8.04, 21.002], [10.346, 9.365, 18.745], [3.279, 7.944, 17.391], [3.286, 6.929, 21.288], [6.785, 6.928, 21.289], [1.538, 9.514, 22.388], [1.724, 8.966, 16.628], [1.253, 3.649, 17.932], [3.257, 6.799, 19.129], [5.042, 0.266, 20.802], [10.29, 3.117, 22.81], [8.538, 9.513, 22.388], [6.786, 3.119, 22.811], [1.54, 2.79, 20.998], [1.54, 4.263, 22.387], [8.685, 10.404, 18.741], [3.29, 3.118, 22.812], [6.644, 6.775, 19.092], [5.086, 5.315, 18.656], [6.787, 1.68, 21.287], [10.331, 6.189, 19.084], [0.161, 3.544, 12.195], [8.541, 4.264, 22.387], [5.091, 0.115, 18.75], [6.716, 1.396, 19.117], [10.33, 2.368, 17.185], [10.289, 1.677, 21.286], [5.039, 5.514, 20.801], [1.691, 1.205, 17.106], [3.648, 5.2, 15.243], [2.332, 7.797, 14.29], [3.395, 4.22, 19.081], [6.913, 2.814, 17.082], [4.507, 4.468, 10.462], [6.752, 4.261, 18.831], [8.541, 0.116, 14.285], [6.076, 4.45, 12.528], [3.658, 0.522, 14.85], [2.49, 8.489, 11.934]]}, "structure_after_r2SCAN": {"cell_angstrom": [10.5, 10.5, 28.0], "elements": "O O O O O Si Si O Si Si Si Si O O O O O O Si O O O Si O Si Si O Si Si O O O O O O Si O O O O Si O O O O Si Si Si O O O Si Si Si O O O O O O O Si O O O Si O O Si Si O O Hf O O O Hf Hf O O O O Hf O O Hf O O Hf O Hf O O O Hf O O O O O Hf Hf O O O O O O O Hf O O O O O O O Hf Hf Hf Hf O O O O O Hf O O Hf Hf O O Hf Hf O O Hf Hf O Hf Hf O O Pr O O Pr O O Pr O O Pr", "tags": "0001110111010010110000111011001110100011000101001010110000100111100011111221121121211121112222111222211222222112111211222111222222121121121112211111111111", "positions_angstrom": [[0.65, 7.372, 8.638], [7.923, 1.244, 8.867], [8.606, 9.774, 5.854], [10.517, 8.066, 14.652], [3.031, 0.486, 11.029], [7.606, 7.212, 9.931], [7.054, 9.508, 6.296], [6.505, 8.312, 10.397], [8.069, 2.834, 9.222], [6.321, 8.745, 11.958], [3.577, 5.791, 7.229], [5.166, 0.512, 15.374], [9.646, 9.429, 8.161], [1.666, 3.479, 5.302], [9.059, 7.836, 10.134], [0.365, 2.667, 7.4], [8.677, 1.958, 12.533], [4.962, 9.758, 12.035], [6.63, 6.561, 7.032], [2.725, 1.775, 6.923], [2.504, 6.864, 6.63], [7.392, 6.573, 8.476], [9.816, 2.448, 11.561], [0.407, 1.197, 11.315], [1.764, 3.664, 11.623], [6.426, 0.661, 8.604], [5.45, 0.491, 9.85], [6.938, 5.937, 12.472], [10.016, 9.482, 6.593], [9.395, 3.806, 5.529], [9.393, 2.978, 10.088], [7.473, 5.961, 10.958], [7.566, 9.52, 12.519], [0.58, 0.2, 6.41], [2.045, 2.815, 10.239], [1.262, 1.297, 7.413], [8.175, 3.65, 7.842], [7.003, 2.709, 5.603], [6.81, 3.275, 10.159], [2.27, 5.176, 11.348], [0.353, 3.848, 6.253], [1.536, 0.612, 8.842], [5.041, 6.431, 7.32], [7.619, 8.528, 15.047], [3.737, 4.37, 6.483], [4.674, 0.686, 11.224], [5.783, 1.675, 5.912], [3.136, 2.977, 5.918], [0.201, 2.218, 14.814], [4.432, 2.27, 5.185], [5.132, 9.577, 16.286], [7.929, 3.869, 6.256], [3.398, 5.608, 10.206], [1.696, 1.226, 10.326], [6.676, 9.743, 7.869], [6.801, 7.912, 6.127], [5.627, 1.62, 7.546], [6.175, 0.134, 5.47], [5.978, 7.282, 12.731], [0.434, 5.36, 6.87], [0.163, 8.031, 6.177], [10.311, 8.534, 9.393], [0.789, 9.117, 10.522], [2.525, 2.863, 12.79], [4.952, 1.557, 16.69], [0.928, 6.899, 7.083], [2.892, 5.455, 8.66], [7.207, 5.324, 6.145], [5.647, 3.601, 11.219], [1.451, 8.824, 14.771], [3.736, 7.107, 10.615], [2.908, 3.408, 15.267], [1.831, 5.621, 18.273], [1.726, 0.482, 20.37], [10.471, 8.587, 22.38], [4.982, 4.26, 16.54], [6.841, 8.054, 16.838], [3.474, 1.898, 20.854], [8.89, 1.194, 16.603], [1.319, 10.224, 13.939], [6.975, 0.528, 22.325], [6.621, 0.96, 14.893], [10.472, 7.147, 20.857], [5.088, 6.945, 16.555], [2.444, 6.367, 16.462], [8.597, 5.776, 18.103], [5.222, 8.261, 20.567], [8.855, 7.608, 17.103], [1.69, 10.621, 18.249], [5.069, 2.156, 11.779], [5.223, 9.735, 21.955], [8.734, 5.733, 20.371], [3.473, 0.529, 22.327], [8.72, 8.259, 20.569], [3.358, 3.002, 17.225], [3.51, 1.621, 18.772], [10.504, 1.629, 18.674], [6.969, 8.587, 22.383], [5.223, 3.013, 20.563], [6.974, 5.778, 22.326], [5.223, 4.484, 21.954], [8.835, 7.03, 15.042], [9.244, 4.074, 17.08], [10.476, 5.778, 22.33], [3.473, 5.78, 22.328], [3.474, 8.589, 22.381], [8.734, 0.481, 20.371], [1.725, 5.732, 20.371], [10.475, 0.527, 22.328], [2.097, 1.708, 14.361], [7.52, 5.877, 16.218], [8.724, 3.01, 20.568], [7.028, 9.64, 18.107], [3.512, 9.614, 18.382], [8.141, 5.947, 13.518], [1.722, 8.26, 20.57], [10.501, 9.607, 18.336], [3.486, 8.138, 16.993], [3.472, 7.149, 20.856], [6.971, 7.148, 20.857], [1.724, 9.734, 21.956], [1.872, 9.161, 16.337], [1.44, 3.854, 17.478], [3.452, 7.012, 18.712], [5.228, 0.486, 20.37], [10.475, 3.337, 22.378], [8.724, 9.733, 21.956], [6.972, 3.339, 22.38], [1.726, 3.01, 20.566], [1.726, 4.483, 21.955], [8.846, 10.651, 18.32], [3.476, 3.338, 22.38], [6.828, 6.974, 18.688], [5.292, 5.501, 18.228], [6.972, 1.9, 20.855], [10.52, 6.363, 18.676], [0.213, 3.717, 12.069], [8.727, 4.484, 21.955], [5.284, 0.331, 18.326], [6.914, 1.608, 18.676], [10.512, 2.564, 16.758], [10.475, 1.897, 20.854], [5.224, 5.734, 20.369], [1.895, 1.396, 16.665], [3.796, 5.458, 14.814], [2.643, 7.878, 14.123], [3.58, 4.435, 18.642], [7.095, 3.042, 16.637], [4.567, 4.485, 10.422], [6.934, 4.434, 18.468], [8.708, 0.266, 14.026], [6.03, 4.539, 12.558], [3.893, 0.667, 14.444], [2.588, 8.62, 11.78]]}, "notes_on_the_results": {"known_limit": "Where our DFT code holds a lanthanide's 4f shell in the core, it uses pslibrary's PAW files with an added f projector. That projector was set by agreement with VASP, so a repeat in VASP isn't wholly independent. "}, "run_times": ["melt and quench of 2 cells with the learned potential PET-MAD, 64 runs (154 atoms): 2,975 to 7,373 s each on 4 vCPUs (AMD EPYC, Intel Xeon).", "r²SCAN relaxation in our DFT code, 128 runs (154 atoms): 126 to 710 s each on 16 vCPUs (AMD EPYC, Intel Xeon).", "HSE06 single point in our DFT code, 4 runs (154 atoms): 412 to 942 s each on 16 vCPUs (AMD EPYC, Intel Xeon)."]}